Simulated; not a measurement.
{"formula": "BeSnAs2", "space_group": "I-42d", "property": "self-trapping of a carrier as a small polaron", "of": {"carrier": "electron"}, "method": {"name": "r²SCAN supercell at one k-point, searched from several distortions in PBEsol, with the carrier's self-interaction avoided by taking its energy from an orbital of the distorted, neutral cell and its forces from a run with a twentieth of it", "program": "VASP 6.6.1, with our DFT code for the permittivities", "known_error": "In 34 cases in oxides and halides, of which only three were free holes, it agreed with measurement on whether a carrier traps itself."}, "notes": ["A starting distortion around a single atom was calculated for Sn, and for no other element.", "The values leave out spin–orbit coupling.", "The remaining notes are on the crystal's structure and ground state.", "With spin–orbit coupling a gap in r²SCAN is usually too narrow, so it needn't be nearer the real one than the gap without."], "structure": {"cell": {"a": 5.613, "c": 11.295}, "sites": [["Be", "4a", 0, 0, 0], ["Sn", "4b", 0, 0, 0.5], ["As", "8d", 0.1974, 0.25, 0.125]], "relaxed_in": "r²SCAN", "starting_structure": "a calculated one from the Materials Project"}, "values": {"trapping_energy_eV": 0.0}, "ground_state": {"method": "r²SCAN", "program": "our DFT code", "energy_above_hull_meV_per_atom": 0, "magnetic_order": "none"}, "notes_on_the_results": {"notes": ["The supercell has 48 atoms, and its images lie 10.5 Å apart. In that cell, at one mean-value k-point, away from Γ, VASP relaxed two starting distortions with PBEsol, in which none bound the electron, and then the likeliest of them with r²SCAN. In r²SCAN, at that k-point, the undistorted cell's lowest empty orbital is 48% on As, 46% on Sn and 6% on Be, counting only what lies within spheres about the atoms, which would miss much of it if it is s-like.", "No self-trapped electron was found. From the likeliest starting structure it spread too far to count as localised in both functionals, even when the forces that it exerts on the atoms were artificially increased. So the trapping energy is given as 0. A large polaron, wider than the cell, isn't ruled out.", "The remaining notes are on the crystal's structure and ground state.", "At its size, the gap in r²SCAN is typically 20 to 40% too narrow, by our tests, and can be under half the real one."]}, "run_times": {"this_property": ["Our DFT code, r²SCAN single point (8 atoms, 75 k-points): 9 s on 4 vCPUs (Intel Xeon Platinum 8375C).", "Our DFT code, r²SCAN DFPT Γ-point phonons, permittivity and Born charges with their ground state (8 atoms, 147 k-points, 8×8×8 k-mesh for the density and further k-points of its own for the field's response): 5.8 min on 4 vCPUs (Intel Xeon Platinum 8375C)."]}}